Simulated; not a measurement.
{"formula": "Pb2NbO2(SeO3)2Cl", "space_group": "P2_1", "property": "relaxed structure and ground state", "method": {"name": "PBEsol", "program": "dft", "in_general": "The crystal is relaxed with density functional theory in a plane-wave PAW code, using PBEsol, a GGA functional, with spin. DFT starts from a learned potential's guess (PET-MAD or PET-OMat) where that lies near the starting structure, and from the starting structure too where the guess goes far. A few collinear magnetic orders are tried wherever a moment survives, and the relaxation keeps the starting symmetry unless such an order lowers it. All this is at 0 K, for perfectly ordered crystals, without zero-point energy, spin–orbit coupling, a Hubbard U or long-range dispersion forces.", "caveats": ["Spin–orbit coupling, which is left out, may narrow this gap. In our tests on 186 insulators with lead, pooled over methods from PBE and r²SCAN to hybrids and G₀W₀, it took 0.3 eV off the gap in the median, and up to 1.4."]}, "structure": {"cell": {"a": 8.572, "b": 5.405, "c": 10.717, "beta": 111.95}, "sites": [["Pb", "2a", 0.1826, 0, 0.2063], ["Pb", "2a", 0.3121, 0.4555, 0.5222], ["Nb", "2a", 0.3425, 0.4552, 0.9319], ["Se", "2a", 0.1205, 0.9521, 0.7939], ["Se", "2a", 0.4842, 0.4444, 0.2708], ["Cl", "2a", 0.15, 0.937, 0.4617], ["O", "2a", 0.0877, 0.4008, 0.2706], ["O", "2a", 0.1242, 0.2315, 0.876], ["O", "2a", 0.1779, 0.743, 0.9288], ["O", "2a", 0.3167, 0.3754, 0.1255], ["O", "2a", 0.3319, 0.5297, 0.7668], ["O", "2a", 0.4201, 0.7024, 0.3315], ["O", "2a", 0.4368, 0.223, 0.37], ["O", "2a", 0.4666, 0.1443, 0.9564]], "relaxed_in": "PBEsol", "starting_structure": "a measured one from the Crystallography Open Database", "before_relaxation": {"space_group": "P2_1", "cell": {"a": 8.511, "b": 5.415, "c": 10.73, "beta": 111.75}, "sites": [["Pb", "2a", 0.1832, 0, 0.1984], ["Pb", "2a", 0.3039, 0.458, 0.5168], ["Nb", "2a", 0.341, 0.4547, 0.9334], ["Se", "2a", 0.1165, 0.9561, 0.7982], ["Se", "2a", 0.4852, 0.449, 0.2735], ["Cl", "2a", 0.1339, 0.9346, 0.4528], ["O", "2a", 0.0914, 0.4043, 0.267], ["O", "2a", 0.1236, 0.2253, 0.8846], ["O", "2a", 0.174, 0.7423, 0.9293], ["O", "2a", 0.3194, 0.3875, 0.1291], ["O", "2a", 0.3281, 0.5164, 0.7678], ["O", "2a", 0.4209, 0.701, 0.3358], ["O", "2a", 0.44, 0.2256, 0.3682], ["O", "2a", 0.4679, 0.1475, 0.9633]]}}, "values": {"volume_Å3_per_atom": 16.45, "density_g_per_cm3": 5.98, "formation_energy_eV_per_atom": -1.482, "band_gap_eV": 2.39, "least_direct_gap_eV": 2.53, "magnetic_order": "none"}, "measured": ["Measured at an unlisted temperature: a = 8.511 Å, b = 5.415 Å, c = 10.730 Å and β = 111.75° (Cao et al., Chemical Communications, 2013; COD 7109946). The relaxed volume is 0.3% larger. In the measured cell, the relaxed fractional coordinates put every atom within 0.14 Å of its measured place."], "notes_on_the_results": {"notes": ["Relaxed Pb₂NbO₂(SeO₃)₂Cl: space group P2_1, 28 atoms in the primitive cell, 16.45 Å³ per atom, 5.98 g/cm³", "Neighbours: Pb1 has 5 O at 2.50 to 2.84 Å and 1 Cl at 2.87 Å [1 more O at 3.17 Å]. Pb2 has 6 O at 2.49 to 2.87 Å and 2 Cl at 2.91 and 3.09 Å. Nb has 6 O at 1.78 to 2.21 Å [NbO₆ octahedron, uneven bonds, angles 76 to 102°]. Se1 and Se2 have 3 O at 1.68 to 1.75 Å [SeO₃ trigonal pyramid]. Cl has 3 Pb (1 at 2.87, 1 at 2.91 and 1 at 3.09 Å). O1 has 1 Se at 1.68 Å and 2 Pb at 2.50 and 2.68 Å. O2 and O4 have 1 Se at 1.72 to 1.74 Å, 1 Nb at 2.12 to 2.21 Å (Se–O–Nb 118 to 119°) and 1 Pb at 2.63 to 2.84 Å. O3 has 1 Se at 1.75 Å and 1 Nb at 2.09 Å (Se–O–Nb 118°). O5 has 1 Nb at 1.78 Å and 1 Pb at 2.59 Å (Nb–O–Pb 158°). O6 and O7 have 1 Se at 1.71 to 1.75 Å and 3 Pb at 2.49 to 2.87 Å. O8 has 2 Nb at 1.92 and 1.95 Å (147° apart). The shortest Nb–Nb distance is 3.71 Å and Pb–Pb 3.99 Å.", "Formation energy: −1.482 eV per atom, from fcc Pb (space group Fm-3m), bcc Nb (space group Im-3m), trigonal Se (space group P3_121), Cl₂ molecules and O₂ molecules.", "Magnetism: no moments survive from a start with parallel spins.", "Band gap (PBEsol): 2.39 eV, indirect, from a point near k = (0.04, 0.43, −0.48) to Γ. The least direct gap is 2.53 eV, at the zone-boundary point k = (0, 0, 0.5). Spin–orbit coupling, which is left out, may narrow this gap. In our tests on 186 insulators with lead, pooled over methods from PBE and r²SCAN to hybrids and G₀W₀, it took 0.3 eV off the gap in the median, and up to 1.4. Here k is in the reciprocal axes of the conventional cell."]}, "run_times": {"this_calculation": ["The learned potential PET-MAD, first guess at the structure, which DFT may not use (28 atoms): 14 s on 4 vCPUs (AMD EPYC).", "PBEsol single point (28 atoms, 24 k-points, spin-polarised): 31 s on 4 vCPUs (AMD EPYC).", "PBEsol single point (28 atoms, 96 k-points): 13 s on 16 vCPUs (AMD EPYC).", "PBEsol relaxation (28 atoms, 24 k-points, 9 steps): 13 s on 16 vCPUs (AMD EPYC).", "PBEsol single point with band energies, 2 runs (28 atoms, 24 k-points): 21 s (bands at 25 k-points) and 39 s (bands at 58 k-points) on 16 vCPUs (Intel Xeon).", "PBEsol single point with band energies (28 atoms, 24 k-points, bands at 15 k-points): 20 s on 4 vCPUs (AMD EPYC).", "Together these used 27 vCPU-minutes."]}}